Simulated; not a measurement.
{"formula": "Rb3MoF7", "space_group": "Cm", "property": "electric field gradients and quadrupole couplings", "method": {"name": "r²SCAN+U (U = 2.7 eV on Mo)", "program": "dft", "known_error": "In our tests on 74 crystals, none a known magnet or with a U, 83 quadrupole couplings lay typically 10% from the measured ones, but small ones can be far off, and in four salts with nearly degenerate d orbitals Fe's Mössbauer splittings were mostly 1.6 to 3 times too large."}, "notes": ["The gradients are for atoms at rest. Vzz is the tensor's principal value of largest size. A coupling is the size of eQVzz/h, for the isotope's tabulated quadrupole moment Q (Stone, IAEA, INDC(NDS)-0833, 2021). A site's number counts its element's sites in the structure's order.", "The gradients are those of the magnetic state, whose order, uneven filling of the orbitals or slight distortion can give a site a gradient or an asymmetry that the structure's symmetry forbids. Where it makes a site's atoms differ, the largest is given. An NQR line leaves out the hyperfine field of that order, which would split it.", "The remaining notes are on the crystal's structure and ground state.", "The gap in r²SCAN+U may be too narrow, but a U on Mo or W can also open a gap in a crystal that is really a metal.", "r²SCAN+U can choose the wrong magnetic order, or give one to a crystal that really has none."], "caution": "The crystal's structure or ground state is in some doubt; see the notes after the results.", "values": {"sites": {"Rb1": {"Vzz_1e21_V_per_m2": -2.11, "asymmetry": 0.61, "Vzz_axis": "at 35° to its shortest bond (to F)", "isotope": "87Rb", "quadrupole_coupling_size_MHz": 6.8, "highest_NQR_line_MHz": 3.6}, "Rb2": {"Vzz_1e21_V_per_m2": -6.91, "asymmetry": 0.5, "Vzz_axis": "at 20° to its shortest bond (to F)", "isotope": "87Rb", "quadrupole_coupling_size_MHz": 22.3, "highest_NQR_line_MHz": 11.6}, "Mo": {"Vzz_1e21_V_per_m2": -12.1, "asymmetry": 0.04, "isotope": "95Mo", "quadrupole_coupling_size_MHz": 6.42, "highest_NQR_line_MHz": 1.93}, "F1": {"Vzz_1e21_V_per_m2": 10.3, "asymmetry": 0.26}, "F2": {"Vzz_1e21_V_per_m2": 7.91, "asymmetry": 0.09}, "F3": {"Vzz_1e21_V_per_m2": 8.05, "asymmetry": 0.02}, "F4": {"Vzz_1e21_V_per_m2": 10.6, "asymmetry": 0.31}, "F5": {"Vzz_1e21_V_per_m2": 10.3, "asymmetry": 0.39}}}, "structure": {"cell": {"a": 9.345, "b": 9.463, "c": 6.321, "beta": 134.06}, "sites": [["Rb", "2a", 0, 0, 0], ["Rb", "4b", 0.0379, 0.2588, 0.5596], ["Mo", "2a", 0.5183, 0, 1.0517], ["F", "2a", 0.2533, 0, 0.6224], ["F", "2a", 0.3569, 0, 0.1589], ["F", "2a", 0.6821, 0, 0.9479], ["F", "4b", 0.2233, 0.3766, 0.405], ["F", "4b", 0.447, 0.2044, 0.9232]], "relaxed_in": "r²SCAN+U (U = 2.7 eV on Mo)", "starting_structure": "a calculated one from the Alexandria database"}, "ground_state": {"method": "r²SCAN+U", "program": "dft", "energy_above_hull_meV_per_atom": 0, "magnetic_order": "ferromagnetic", "kind_of_order_is_decided_in_this_method": false}, "notes_on_the_results": {"notes": ["The remaining notes are on the crystal's structure and ground state.", "The crystal's relaxation moved far from the starting structure.", "The magnetic order is undecided, since the lowest states are too close to rank with confidence.", "The gap depends on the order: in r²SCAN+U and on the same k-points, another state, with opposed spins and no net moment, has a gap that is 0.07 eV wider.", "The electrons with a U may settle in several states, and this is the lowest that a search found in this cell."]}, "run_times": {"this_property": ["r²SCAN+U single point with electric field gradients (11 atoms, 192 k-points, spin-polarised): 27 s on 16 vCPUs (Intel Xeon)."]}}